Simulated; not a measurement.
{"stack_from_the_bottom_up": "W(110) | 7 atomic planes of Ta-terminated rock-salt TaN(111) | Cu(111)", "subject": "The electrical resistance and the adhesion of a thin crystalline layer between two conductors, as at the floor of a via in a chip's wiring.", "series": ["W(110) | 7 atomic planes of Ta-terminated rock-salt TaN(111) | another conductor (what changes is that conductor, and with it the match of the lattices)", "Cu(111) | 7 atomic planes of Ta-terminated rock-salt TaN(111) | another conductor (what changes is that conductor, and with it the match of the lattices)", "Films of Ta-terminated rock-salt TaN(111) between W(110) and Cu(111) (what changes is the film's thickness)", "Liners between W(110) and Cu(111) (what changes is the liner, which is one sheet, a film of about 1 nm, or a few such films)"], "method": {"structure": "Plane-wave PAW r²SCAN in our DFT code, at 0 K, with a smooth cutoff centred on 510 eV and no spin–orbit coupling. The slab has 173 atoms and 69 Å², with vacuum beyond it and a dipole correction. Its crystals share one plane lattice, at which each bulk was relaxed along the normal. Each lead's outer planes keep that bulk's spacing, and the upper ones move as one block. The rest was relaxed with 12 k-points in the plane and 0.2 eV of Gaussian smearing, without spin.", "search": "The learned potentials PET-MAD-XS and PET-MAD proposed forms, in 810 relaxations and short anneals. Those varied each crystal's translation and twin, and the number of each lead's atoms at its face (by whole formula units), which come from or go to its bulk. The first, independent searches ended 0.00 and 0.01 J/m² over PET-MAD's lowest, and others went on from their forms, so a lower one may well exist. r²SCAN relaxed 8 forms, and the lowest that kept both leads' crystals whole is given, whose start PET-MAD had put 0.02 J/m² over its own. The faces, their terminations and orientation, and the repeat were chosen, and not searched. The interfaces were kept sharp, so mixing and reaction weren't tried. A separate search, which let N move, follows the structure.", "resistance": "Landauer transmission at zero bias between two semi-infinite perfect crystals, from plane-wave PAW DFT in our DFT code, in r²SCAN, PBEsol and LAK (the meta-GGA of Lebeda, Aschebrock and Kümmel), all on one structure. The junction's potential comes from a slab of 283 atoms, with about 15 Å or more of each crystal, k-points that span 38 Å or more, a Gaussian smearing of 0.1 eV and no search for lower electronic states. Each crystal's potential comes from a bulk run of its own. The plane waves fade out smoothly around 510 eV in r²SCAN, 480 eV in PBEsol and 570 eV in LAK. The conductance per area, G, is averaged over the electrons' energies at 300 K, with the atoms at rest, and is summed over 74 inequivalent k-points in r²SCAN, on a fixed mesh of 18×8. With G₁ and G₂ the perfect crystals' ballistic conductances, the specific resistance is 1/G − (1/G₁ + 1/G₂)/2, a formula that takes the arriving electrons' directions to be randomised. 1 fΩ m² is 10⁻¹⁵ Ω m².", "adhesion": "The work of adhesion parts two materials. A bare lead is left with a perfect, pure face, for which any atoms come from or go to its bulk, and a film stays on its other side. Each half keeps the stack's plane lattice, and was shaken and relaxed by r²SCAN, with no search for reconstructions. The energies are single points with 26 k-points and 0.15 eV of smearing, extrapolated to none, each with a search for lower electronic states, which tries other magnetic orders in r²SCAN only. PBEsol and RPBE use r²SCAN's structures, scaled evenly to their own mean volume of the two leads."}, "checks_and_errors": {"resistance": "This method missed its lab check. On sharp joins of 27 pairs of elemental metals, the main method differed from the resistances measured in cold, mostly sputtered multilayers by a factor of 1.8 on average, with 16 too high, and several off by over threefold. A magnet counted by a quarter of the sum of its two spins' resistances. Without the 4 pairs that mix most in those samples the mean factor was 1.6. Where two pairs' measurements differ by over 75%, it ordered them rightly 83% of the time. Through a layer of h-BN it was many orders of magnitude under the one measurement, whose transferred sheet may not have been in clean contact. We found no usable measurement for a conducting liner, a residue or a compound's join. As a second code, SIESTA with TBtrans repeated 88 of our smaller junctions in PBEsol, on the same structures and by the same formula. Of those, 53 had a liner or residue, and 81 were drawn at random. It gave no result on 2 more. It hadn't finished 2 more. Our DFT code's whole resistance differed from SIESTA's by a median 1.9%, and by at most 17%.", "adhesion": "Works of adhesion missed our lab check, on 12 similar pairs, nearly all with Cu. Clean cells at 0 K differed from the measurements, most of which were made hot, by 99% of their size on average (10 too high).", "our_tests_of_these_stacks": "In 12 stacks, longer leads with refined k-points moved the resistance by under 4%, but by 9% through graphene. In eight, denser k-points moved the work by under 1%. Relaxing 4 Å more of each lead moved the work by up to 3%, and the resistance by up to 4% in six joins and by 5, 9 and 21% through three crystalline films. In 11 such stacks drawn at random, a search of twice the effort from another seed found a form over 0.01 J/m² lower once, by 0.08 J/m². The match matters more: Mo(001) | TiN(001) | Mo(001) had about three times the resistance and twice the adhesion with Mo[100] along TiN[110], atom for atom, as with their cube axes aligned, at 8:9 cells.", "limits": "The film has no vacancies or grain boundaries, and its atoms are at rest, so it lacks a real film's own resistivity, and its resistance needn't rise with its thickness. A real liner is often amorphous, off its formula or oxidised. A small repeat has no widely spaced misfit dislocations, and fixes the crystals' orientation and strain. The given work keeps TaN's Ta face ideal, both in the stack and bare, though the bare face is only a local minimum. "}, "layers_in_r²SCAN": {"lower W": {"crystal": "bcc", "surface_cells": 10, "principal_strains_in_the_plane_percent": [-0.2, -2.2], "strain_along_the_normal_percent": 1.0}, "TaN": {"crystal": "rock salt", "surface_cells": 9, "principal_strains_in_the_plane_percent": [-4.1, -4.1], "height_from_its_lowest_atom_to_its_highest_A": 8.18, "mean_and_largest_distance_of_an_atom_from_its_crystal's_site_A": [0.15, 0.3], "least_angle_between_its_closest_rows_of_metal_atoms_and_those_of_the_crystal_below_deg": 0}, "upper Cu": {"crystal": "fcc", "surface_cells": 12, "principal_strains_in_the_plane_percent": [2.2, 2.2], "strain_along_the_normal_percent": -1.5, "least_angle_between_its_closest_rows_of_metal_atoms_and_those_of_the_crystal_below_deg": 29}, "atoms_added_to_the_lower_and_the_upper_lead's_perfect_face": [0, 0]}, "resistance": {"by_method": {"r²SCAN": {"specific_resistance_fOhm_m2": 3.38, "conductance_per_fOhm_m2": 0.2259, "perfect_crystal's_ballistic_conductance_per_fOhm_m2": {"lower W": 0.835, "upper Cu": 1.11}, "percent_of_channels_reflected": {"lower W": 73.0, "upper Cu": 79.7}, "percent_that_must_reflect_for_want_of_a_channel_at_the_same_wavevector_of_this_cell": {"lower W": 1.0, "upper Cu": 25.0}, "change_in_the_resistance_on_every_other_k_point_percent": 2.0}, "PBEsol": {"specific_resistance_fOhm_m2": 3.13, "conductance_per_fOhm_m2": 0.2426, "perfect_crystal's_ballistic_conductance_per_fOhm_m2": {"lower W": 0.917, "upper Cu": 1.11}, "percent_of_channels_reflected": {"lower W": 73.5, "upper Cu": 78.1}, "percent_that_must_reflect_for_want_of_a_channel_at_the_same_wavevector_of_this_cell": {"lower W": 1.0, "upper Cu": 19.0}, "change_in_the_resistance_on_every_other_k_point_percent": 1.4}, "LAK": {"specific_resistance_fOhm_m2": 3.59, "conductance_per_fOhm_m2": 0.2118, "perfect_crystal's_ballistic_conductance_per_fOhm_m2": {"lower W": 0.732, "upper Cu": 1.11}, "percent_of_channels_reflected": {"lower W": 71.1, "upper Cu": 80.9}, "percent_that_must_reflect_for_want_of_a_channel_at_the_same_wavevector_of_this_cell": {"lower W": 0.0, "upper Cu": 34.0}, "change_in_the_resistance_on_every_other_k_point_percent": 1.7}, "PBEsol+SOC": {"no_result": "It ran out of memory."}}, "range_across_methods_as_percent_of_their_mean": 13.8, "what_it_adds_to_a_via_of_10_by_10_nm_in_r²SCAN_ohm": 33.8}, "adhesion": {"lower W | TaN": {"work_of_adhesion_J_m2": {"r²SCAN": 6.48, "PBEsol": 6.56, "RPBE": 5.71}, "work_functions_of_the_parted_faces_in_r²SCAN_eV": {"lower half": 4.93, "upper half": 5.23}}, "TaN | upper Cu": {"work_of_adhesion_J_m2": {"r²SCAN": 3.96, "PBEsol": 4.15, "RPBE": 3.2}, "work_functions_of_the_parted_faces_in_r²SCAN_eV": {"lower half": 5.23, "upper half": 4.75}}}, "other_low_forms": [{"r²SCAN_energy_over_the_given_form_J_m2": 0.027, "r²SCAN_specific_resistance_fOhm_m2": 3.38}], "with_copper_for_comparison": {"Cu(111) | 7 atomic planes of Ta-terminated rock-salt TaN(111) | Cu(111)": {"specific_resistance_fOhm_m2": {"r²SCAN": 2.15, "PBEsol": 2.08, "LAK": 2.22}, "least_work_of_adhesion_J_m2": {"r²SCAN": 4.02, "PBEsol": 4.27, "RPBE": 3.26}, "notes": ["These values are for the TaN's ideal Ta face. The lowest form that we found with N moved out from beneath such a face (2 N at the lower face and 2 N at the upper face, where each plane has 9 sites) is 0.63 J/m² lower in r²SCAN (8% of the two interfaces' summed works). Its resistance in fΩ m² is 3.26 in r²SCAN, 3.02 in PBEsol and 3.39 in LAK. Parting that form where it has such N takes 3.08 and 3.06 J/m² in r²SCAN, counted to bare TaN that keeps the moved N, and not to the ideal bare face, which mostly lies higher. That form also has the other twin and another number of atoms at a conductor's face."]}}, "bonds_and_charges_in_r²SCAN": {"lower W | TaN": {"spacing_of_the_two_first_layers_A": 2.37, "their_ranges_of_heights_A": [0.1, 0.08], "pairs_of_the_two_materials": {"W-N": {"shortest_A": 3.71}, "W-Ta": {"shortest_A": 2.74, "within_3.48_A": {"per_nm2": 44.7, "mean_A": 2.98}}}, "atoms_at_the_interface": {"lower W": {"W": {"atoms": 10, "mean_bader_charge_e": -0.2}}, "TaN": {"Ta": {"atoms": 9, "mean_bader_charge_e": 1.1}}}}, "TaN | upper Cu": {"spacing_of_the_two_first_layers_A": 2.26, "their_ranges_of_heights_A": [0.05, 0.15], "pairs_of_the_two_materials": {"N-Cu": {"shortest_A": 3.47}, "Ta-Cu": {"shortest_A": 2.5, "within_3.32_A": {"per_nm2": 43.3, "mean_A": 2.8}}}, "atoms_at_the_interface": {"TaN": {"Ta": {"atoms": 9, "mean_bader_charge_e": 1.17}}, "upper Cu": {"Cu": {"atoms": 12, "mean_bader_charge_e": -0.21}}}}, "the leads' deeper relaxed planes": {"lower W": {"W": {"atoms": 20, "mean_bader_charge_e": 0.01}}, "upper Cu": {"Cu": {"atoms": 24, "mean_bader_charge_e": 0.0}}}, "net_bader_charge_e_per_nm2": {"lower W": -2.8, "TaN": 6.6, "upper Cu": -3.8}}, "notes": ["These values are for the TaN's ideal Ta face. The lowest form that we found with N moved out from beneath such a face (1 N at the lower face and 3 N at the upper face, where each plane has 9 sites) is 0.37 J/m² lower in r²SCAN (4% of the two interfaces' summed works). Its resistance in fΩ m² is 3.54 in r²SCAN, 3.21 in PBEsol and 3.81 in LAK. Parting that form where it has such N takes 5.91 and 2.54 J/m² in r²SCAN, counted to bare TaN that keeps the moved N, and not to the ideal bare face, which mostly lies higher."], "structure": {"about": "The relaxed slab. Its first 20 atoms and its next 24 are perfect crystal, which the lower and the upper lead continue.", "cell_A": [[5.1662, 0.0, 0.0], [-2.5831, 13.4222, 0.0], [0.0, 0.0, 44.0]], "atoms_A": [["W", -2.066, 10.738, 8.763], ["W", 0.258, 12.08, 8.763], ["W", 0.0, 0.0, 8.763], ["W", 2.325, 1.342, 8.763], ["W", -0.517, 2.684, 8.763], ["W", 1.808, 4.027, 8.763], ["W", -1.033, 5.369, 8.763], ["W", 1.292, 6.711, 8.763], ["W", -1.55, 8.053, 8.763], ["W", 0.775, 9.396, 8.763], ["W", -0.646, 10.067, 6.5], ["W", 1.679, 11.409, 6.5], ["W", -1.162, 12.751, 6.5], ["W", 3.745, 0.671, 6.5], ["W", 0.904, 2.013, 6.5], ["W", 3.229, 3.356, 6.5], ["W", 0.387, 4.698, 6.5], ["W", 2.712, 6.04, 6.5], ["W", -0.129, 7.382, 6.5], ["W", 2.196, 8.724, 6.5], ["Cu", 0.22, 6.908, 34.398], ["Cu", 2.803, 6.908, 34.398], ["Cu", 1.512, 9.145, 34.398], ["Cu", -1.071, 9.145, 34.398], ["Cu", 2.803, 11.382, 34.398], ["Cu", 0.22, 11.382, 34.398], ["Cu", 1.512, 0.197, 34.398], ["Cu", 4.095, 0.197, 34.398], ["Cu", 2.803, 2.434, 34.398], ["Cu", 0.22, 2.434, 34.398], ["Cu", 4.095, 4.671, 34.398], ["Cu", 1.512, 4.671, 34.398], ["Cu", 1.512, 7.654, 36.43], ["Cu", -1.071, 7.654, 36.43], ["Cu", 2.803, 9.891, 36.43], ["Cu", 0.22, 9.891, 36.43], ["Cu", -1.071, 12.128, 36.43], ["Cu", 1.512, 12.128, 36.43], ["Cu", 2.803, 0.942, 36.43], ["Cu", 0.22, 0.942, 36.43], ["Cu", 4.095, 3.179, 36.43], ["Cu", 1.512, 3.179, 36.43], ["Cu", 0.22, 5.416, 36.43], ["Cu", 2.803, 5.416, 36.43], ["W", -1.223, 12.748, 15.58], ["W", 3.738, 0.677, 15.596], ["W", 0.96, 2.031, 15.599], ["W", 3.324, 3.373, 15.58], ["W", 0.489, 4.704, 15.534], ["W", 2.779, 6.033, 15.504], ["W", -0.117, 7.38, 15.551], ["W", 2.149, 8.718, 15.51], ["W", -0.737, 10.066, 15.516], ["W", 1.579, 11.402, 15.543], ["W", 0.242, 12.092, 13.293], ["W", 5.158, 0.008, 13.307], ["W", 2.329, 1.347, 13.317], ["W", -0.501, 2.681, 13.306], ["W", 1.827, 4.018, 13.289], ["W", -1.016, 5.364, 13.28], ["W", 1.296, 6.71, 13.257], ["W", 3.611, 8.053, 13.25], ["W", 0.758, 9.398, 13.268], ["W", 3.08, 10.75, 13.28], ["W", 1.673, 11.416, 11.031], ["W", -1.167, 12.756, 11.037], ["W", 3.746, 0.673, 11.04], ["W", 0.908, 2.011, 11.04], ["W", 3.236, 3.351, 11.037], ["W", 0.394, 4.69, 11.026], ["W", 2.716, 6.032, 11.022], ["W", -0.13, 7.379, 11.023], ["W", 2.192, 8.728, 11.022], ["W", -0.652, 10.074, 11.024], ["Ta", -0.303, 2.843, 17.94], ["Ta", 2.2, 4.324, 17.926], ["Ta", -0.356, 5.813, 17.946], ["Ta", 2.33, 7.334, 17.925], ["Ta", -0.03, 8.856, 17.92], ["Ta", 2.601, 10.377, 17.868], ["Ta", 0.005, 11.888, 17.896], ["Ta", 2.486, 13.351, 17.902], ["Ta", 2.398, 1.399, 17.938], ["N", 0.592, 4.392, 19.339], ["N", 3.2, 5.764, 19.301], ["N", 0.589, 7.297, 19.356], ["N", 3.346, 8.81, 19.126], ["N", 0.731, 10.33, 19.284], ["N", -1.753, 11.845, 19.146], ["N", 0.685, 13.334, 19.364], ["N", 0.703, 1.418, 19.247], ["N", 3.148, 2.878, 19.411], ["Ta", 1.326, 2.884, 20.728], ["Ta", 4.135, 4.266, 20.723], ["Ta", 1.607, 5.94, 20.657], ["Ta", -1.239, 7.377, 20.625], ["Ta", 1.659, 8.81, 20.618], ["Ta", -1.189, 10.33, 20.592], ["Ta", 1.706, 11.778, 20.591], ["Ta", -1.214, 13.295, 20.634], ["Ta", 4.219, 1.366, 20.659], ["N", 2.315, 4.359, 22.001], ["N", -0.204, 5.915, 21.813], ["N", 2.24, 7.363, 22.162], ["N", -0.168, 8.841, 21.817], ["N", 2.262, 10.304, 22.103], ["N", -0.147, 11.788, 21.782], ["N", 2.231, 13.259, 22.119], ["N", 2.373, 1.339, 21.818], ["N", -0.42, 2.77, 22.198], ["Ta", 2.925, 2.762, 23.367], ["Ta", 0.474, 4.385, 23.25], ["Ta", 3.277, 5.83, 23.278], ["Ta", 0.401, 7.332, 23.321], ["Ta", 3.286, 8.812, 23.333], ["Ta", 0.406, 10.329, 23.309], ["Ta", -1.878, 11.786, 23.314], ["Ta", 0.393, 13.273, 23.294], ["Ta", 0.662, 1.326, 23.343], ["N", 3.917, 4.308, 24.631], ["N", 1.417, 5.819, 24.578], ["N", -1.27, 7.317, 24.771], ["N", 1.41, 8.818, 24.563], ["N", -1.253, 10.294, 24.785], ["N", 1.412, 11.806, 24.584], ["N", -1.274, 13.281, 24.762], ["N", 3.971, 1.333, 24.612], ["N", 1.278, 2.872, 24.745], ["Ta", -0.445, 2.865, 26.018], ["Ta", 2.242, 4.32, 26.039], ["Ta", -0.368, 5.803, 26.0], ["Ta", 2.133, 7.322, 26.0], ["Ta", -0.319, 8.783, 26.035], ["Ta", 2.153, 10.287, 25.998], ["Ta", -0.398, 11.815, 26.02], ["Ta", 2.194, 13.268, 26.052], ["Ta", 2.2, 1.354, 26.035], ["Cu", 1.339, 4.747, 28.337], ["Cu", 4.055, 4.566, 28.211], ["Cu", 3.003, 6.772, 28.299], ["Cu", 0.275, 6.966, 28.257], ["Cu", -1.229, 9.21, 28.32], ["Cu", 1.49, 9.014, 28.214], ["Cu", 0.471, 11.245, 28.312], ["Cu", 2.919, 11.436, 28.228], ["Cu", 3.931, 0.282, 28.364], ["Cu", 1.477, 0.095, 28.221], ["Cu", 0.443, 2.314, 28.31], ["Cu", 2.884, 2.503, 28.276], ["Cu", 2.795, 5.367, 30.333], ["Cu", 0.153, 5.439, 30.349], ["Cu", -1.05, 7.668, 30.342], ["Cu", 1.557, 7.614, 30.314], ["Cu", 0.214, 9.836, 30.328], ["Cu", 2.741, 9.91, 30.337], ["Cu", 1.56, 12.139, 30.341], ["Cu", -1.008, 12.09, 30.313], ["Cu", 0.22, 0.898, 30.341], ["Cu", 2.737, 0.969, 30.36], ["Cu", 1.544, 3.197, 30.351], ["Cu", 4.153, 3.15, 30.321], ["Cu", -1.088, 6.165, 32.376], ["Cu", 1.507, 6.151, 32.364], ["Cu", 0.234, 8.385, 32.372], ["Cu", 2.801, 8.399, 32.365], ["Cu", 1.497, 10.636, 32.373], ["Cu", -1.075, 10.623, 32.36], ["Cu", -2.344, 12.86, 32.374], ["Cu", 0.227, 12.869, 32.366], ["Cu", 1.497, 1.691, 32.384], ["Cu", 4.092, 1.677, 32.367], ["Cu", 2.82, 3.913, 32.375], ["Cu", 0.224, 3.926, 32.371]]}, "forms_with_N_moved_into_an_interface": {"method": "A separate search moved N from the plane just beneath either Ta face into the interface, and left vacancies. An N counts as moved if it ends beyond the outer Ta plane's mean height. In 270 relaxations, the learned potentials PET-MAD-XS and PET-MAD varied how many moved, their places and the crystals' translation. r²SCAN relaxed their lowest form for 4 counts of moved N. The share between the two faces is the potentials' choice, and an energy covers both. N wasn't taken from deeper planes or dissolved in a neighbour, so a lower form may well exist, and no barrier was calculated. The single points, transmissions and partings are made as for the given form, and the last two only where this one is lower.", "r²SCAN_energy_over_the_lowest_ideal_form_on_the_relaxations'_k_points_J_m2": {"1 N at the lower face and 0 at the upper": -0.01, "1 N at the lower face and 2 at the upper": -0.24, "1 N at the lower face and 3 at the upper": -0.38, "2 N at the lower face and 3 at the upper": -0.33}, "the_lowest": {"form": "At lower W | TaN, 1 N, for a plane's 9, lies 1.1 Å beyond the mean height of the TaN's outer Ta plane, and 2.1 Å from the nearest atom (W) of the other material. At TaN | upper Cu, 3 N, for a plane's 9, lie 1.1 to 1.2 Å beyond the mean height of the TaN's outer Ta plane, and 2.0 to 2.1 Å from the nearest atom (Cu) of the other material.", "single_point_energy_over_the_given_form_J_m2": {"r²SCAN": -0.37, "PBEsol": -0.38, "RPBE": -0.44}, "specific_resistance_fOhm_m2": {"r²SCAN": 3.54, "PBEsol": 3.21, "LAK": 3.81}, "work_of_adhesion_with_the_moved_N_left_on_the_TaN_J_m2": {"lower W | TaN": {"r²SCAN": 5.91, "PBEsol": 6.09, "RPBE": 5.13}, "TaN | upper Cu": {"r²SCAN": 2.54, "PBEsol": 2.77, "RPBE": 1.75}}, "notes": ["Its work is counted to a bare face that keeps that N, whereas the given form's is counted to the ideal one. So it can be the smaller though this stack is lower, and a cut that takes the N from the TaN wasn't tried.", "The TaN's distortion and the other material's face can change too, so the changes in energy and resistance needn't be the moved N's alone."], "structure": {"about": "The relaxed slab. Its first 20 atoms and its next 24 are perfect crystal, which the lower and the upper lead continue.", "cell_A": [[5.1662, 0.0, 0.0], [-2.5831, 13.4222, 0.0], [0.0, 0.0, 44.0]], "atoms_A": [["W", -2.066, 10.738, 8.763], ["W", 0.258, 12.08, 8.763], ["W", 0.0, 0.0, 8.763], ["W", 2.325, 1.342, 8.763], ["W", -0.517, 2.684, 8.763], ["W", 1.808, 4.027, 8.763], ["W", -1.033, 5.369, 8.763], ["W", 1.292, 6.711, 8.763], ["W", -1.55, 8.053, 8.763], ["W", 0.775, 9.396, 8.763], ["W", -0.646, 10.067, 6.5], ["W", 1.679, 11.409, 6.5], ["W", -1.162, 12.751, 6.5], ["W", 3.745, 0.671, 6.5], ["W", 0.904, 2.013, 6.5], ["W", 3.229, 3.356, 6.5], ["W", 0.387, 4.698, 6.5], ["W", 2.712, 6.04, 6.5], ["W", -0.129, 7.382, 6.5], ["W", 2.196, 8.724, 6.5], ["Cu", 1.053, 6.953, 34.414], ["Cu", 3.636, 6.953, 34.414], ["Cu", 2.345, 9.19, 34.414], ["Cu", -0.238, 9.19, 34.414], ["Cu", -1.53, 11.427, 34.414], ["Cu", 1.053, 11.427, 34.414], ["Cu", 2.345, 0.242, 34.414], ["Cu", 4.928, 0.242, 34.414], ["Cu", 3.636, 2.479, 34.414], ["Cu", 1.053, 2.479, 34.414], ["Cu", -0.238, 4.716, 34.414], ["Cu", 2.345, 4.716, 34.414], ["Cu", 2.345, 7.699, 36.446], ["Cu", -0.238, 7.699, 36.446], ["Cu", -1.53, 9.936, 36.446], ["Cu", 1.053, 9.936, 36.446], ["Cu", -0.238, 12.173, 36.446], ["Cu", 2.345, 12.173, 36.446], ["Cu", 3.636, 0.988, 36.446], ["Cu", 1.053, 0.988, 36.446], ["Cu", -0.238, 3.225, 36.446], ["Cu", 2.345, 3.225, 36.446], ["Cu", 1.053, 5.462, 36.446], ["Cu", 3.636, 5.462, 36.446], ["W", -1.058, 12.743, 15.551], ["W", 3.826, 0.639, 15.51], ["W", 0.93, 1.994, 15.523], ["W", 3.167, 3.296, 15.582], ["W", 0.286, 4.704, 15.586], ["W", 2.626, 6.018, 15.547], ["W", -0.123, 7.46, 15.488], ["W", 2.2, 8.712, 15.567], ["W", -0.612, 10.059, 15.571], ["W", 1.754, 11.395, 15.58], ["W", 0.279, 12.069, 13.285], ["W", 0.017, -0.012, 13.282], ["W", 2.331, 1.341, 13.276], ["W", 4.642, 2.692, 13.277], ["W", 1.793, 4.025, 13.289], ["W", 4.11, 5.366, 13.285], ["W", 1.267, 6.711, 13.274], ["W", 3.601, 8.051, 13.289], ["W", 0.784, 9.409, 13.279], ["W", -2.05, 10.736, 13.294], ["W", 1.688, 11.408, 11.03], ["W", -1.152, 12.748, 11.03], ["W", 3.753, 0.67, 11.027], ["W", 0.906, 2.01, 11.032], ["W", 3.228, 3.356, 11.031], ["W", 0.383, 4.697, 11.024], ["W", 2.707, 6.039, 11.025], ["W", -0.134, 7.38, 11.03], ["W", 2.195, 8.724, 11.029], ["W", -0.642, 10.062, 11.032], ["Ta", 0.598, 3.217, 17.98], ["Ta", 3.318, 4.721, 18.083], ["Ta", 0.785, 6.231, 18.088], ["Ta", 3.351, 7.739, 17.969], ["Ta", 0.718, 9.249, 17.915], ["Ta", -1.98, 10.715, 17.895], ["Ta", 0.497, 12.162, 17.911], ["Ta", 0.392, 0.235, 17.863], ["Ta", 3.092, 1.734, 17.946], ["N", 1.563, 4.642, 19.338], ["N", -0.905, 6.127, 16.873], ["N", 1.58, 7.814, 19.302], ["N", -1.023, 9.271, 19.199], ["N", 1.437, 10.748, 19.373], ["N", -1.165, 12.223, 19.205], ["N", 3.971, 0.214, 19.378], ["N", 1.41, 1.632, 19.185], ["N", 4.033, 3.117, 19.383], ["Ta", 2.225, 3.075, 20.644], ["Ta", -0.266, 4.833, 20.512], ["Ta", 2.48, 6.242, 20.527], ["Ta", -0.269, 7.647, 20.509], ["Ta", 2.486, 9.266, 20.629], ["Ta", -0.4, 10.737, 20.664], ["Ta", 2.442, 12.185, 20.688], ["Ta", 2.19, 0.237, 20.665], ["Ta", -0.126, 1.668, 20.677], ["N", 3.208, 4.663, 21.913], ["N", 0.64, 6.216, 21.919], ["N", 3.222, 7.746, 21.98], ["N", 0.645, 9.191, 21.915], ["N", 3.078, 10.691, 22.132], ["N", 0.631, 12.203, 22.002], ["N", 0.603, 0.164, 22.163], ["N", 3.185, 1.711, 21.988], ["N", 0.598, 3.326, 21.991], ["Ta", 4.11, 3.141, 23.344], ["Ta", 1.551, 4.832, 23.349], ["Ta", -1.2, 6.217, 23.318], ["Ta", 1.522, 7.608, 23.332], ["Ta", -1.051, 9.264, 23.35], ["Ta", 1.322, 10.685, 23.416], ["Ta", -1.056, 12.046, 23.424], ["Ta", 4.084, 0.346, 23.412], ["Ta", 1.357, 1.746, 23.364], ["N", -0.236, 4.727, 24.529], ["N", 2.342, 6.204, 26.977], ["N", -0.245, 7.687, 24.577], ["N", 2.337, 9.183, 24.552], ["N", -0.25, 10.662, 26.998], ["N", 2.322, 12.178, 24.617], ["N", 2.304, 0.257, 24.59], ["N", -0.259, 1.758, 26.997], ["N", 2.332, 3.237, 24.573], ["Ta", 0.594, 3.244, 25.826], ["Ta", 3.213, 4.738, 25.806], ["Ta", 0.625, 6.193, 25.818], ["Ta", 3.179, 7.691, 25.814], ["Ta", 0.612, 9.193, 25.828], ["Ta", -1.974, 10.654, 25.845], ["Ta", 0.584, 12.176, 25.87], ["Ta", 0.609, 0.27, 25.865], ["Ta", 3.191, 1.746, 25.848], ["Cu", 2.233, 4.638, 28.313], ["Cu", -0.241, 4.714, 28.175], ["Cu", 3.749, 6.885, 28.32], ["Cu", 1.05, 7.074, 28.325], ["Cu", -0.349, 9.112, 28.338], ["Cu", 2.344, 9.179, 28.18], ["Cu", 1.171, 11.355, 28.343], ["Cu", -1.533, 11.564, 28.331], ["Cu", 4.807, 0.173, 28.351], ["Cu", 2.34, 0.243, 28.196], ["Cu", 1.166, 2.413, 28.323], ["Cu", 3.633, 2.603, 28.356], ["Cu", 3.63, 5.412, 30.333], ["Cu", 1.023, 5.477, 30.334], ["Cu", -0.239, 7.686, 30.363], ["Cu", 2.383, 7.703, 30.336], ["Cu", 1.048, 9.882, 30.346], ["Cu", -1.564, 9.953, 30.341], ["Cu", 2.345, 12.163, 30.376], ["Cu", -0.201, 12.178, 30.345], ["Cu", 1.044, 0.943, 30.346], ["Cu", 3.6, 1.005, 30.355], ["Cu", 2.34, 3.221, 30.367], ["Cu", -0.198, 3.233, 30.345], ["Cu", -0.248, 6.199, 32.386], ["Cu", 2.345, 6.202, 32.371], ["Cu", 1.059, 8.428, 32.389], ["Cu", -1.526, 8.447, 32.386], ["Cu", 2.335, 10.673, 32.392], ["Cu", -0.239, 10.674, 32.376], ["Cu", -1.523, 12.906, 32.392], ["Cu", 1.057, 12.922, 32.393], ["Cu", 2.332, 1.73, 32.392], ["Cu", -0.239, 1.73, 32.379], ["Cu", 3.642, 3.958, 32.388], ["Cu", 1.056, 3.977, 32.39]]}}}, "run_times": ["r²SCAN relaxation of a bulk crystal, in our DFT code, 3 runs (1 to 2 atoms): 4 to 6 s each on 8 vCPUs (AMD EPYC).", "r²SCAN relaxation of the bulk crystals on their common plane lattice, in our DFT code (1 atoms): 48 s on 8 vCPUs (AMD EPYC).", "search for the stack's forms with the learned potentials PET-MAD-XS and PET-MAD, 4 runs (173 atoms): 844 to 2,023 s each on 16 vCPUs (AMD EPYC, Intel Xeon).", "r²SCAN relaxation of the stack, in our DFT code, 8 runs (171 to 174 atoms): 55 to 149 s each on one H200.", "r²SCAN single point of a strained bulk crystal, in our DFT code (1 atoms): 21 s on 8 vCPUs (AMD EPYC).", "r²SCAN single point, in our DFT code, 6 runs (50 to 173 atoms): 36 to 200 s each on one H200.", "r²SCAN relaxation of one of the parted halves, in our DFT code, 4 runs (50 to 123 atoms): 10 to 34 s each on one H200.", "PBEsol relaxation of a bulk crystal, in our DFT code (1 atoms): 8 s on 16 vCPUs (AMD EPYC).", "PBEsol relaxation of a bulk crystal, in our DFT code (1 atoms): 6 s on 8 vCPUs (AMD EPYC).", "PBEsol single point, in our DFT code, 5 runs (50 to 173 atoms): 22 to 115 s each on one H200.", "RPBE relaxation of a bulk crystal, in our DFT code (1 atoms): 7 s on 16 vCPUs (AMD EPYC).", "RPBE relaxation of a bulk crystal, in our DFT code (1 atoms): 6 s on 8 vCPUs (AMD EPYC).", "RPBE single point, in our DFT code, 5 runs (50 to 173 atoms): 23 to 101 s each on one H200.", "r²SCAN transmission in our DFT code, 2 runs (283 atoms): 198 to 209 s each on one H200.", "PBEsol transmission in our DFT code (283 atoms): 178 s on one H200.", "LAK transmission in our DFT code (283 atoms): 218 s on one H200.", "transmission in our DFT code, with no result as it ran out of memory: 210 s on one H200.", "PBEsol+SOC transmission in our DFT code, in which at least one calculation stopped for want of memory, 2 runs: 5 to 6 s each on 32 vCPUs (AMD EPYC).", "transmission in our DFT code, with no result as it ran out of memory: 45 s on one H100.", "search for forms with N moved into an interface with the learned potentials PET-MAD-XS and PET-MAD (173 atoms): 638 s on 16 vCPUs (Intel Xeon).", "r²SCAN relaxation of the stack, in our DFT code, 4 runs (173 atoms): 53 to 107 s each on one H100.", "r²SCAN single point, in our DFT code, 3 runs (113 to 173 atoms): 200 to 439 s each on one H100.", "PBEsol single point, in our DFT code, 3 runs (113 to 173 atoms): 69 to 118 s each on one H100.", "RPBE single point, in our DFT code, 3 runs (113 to 173 atoms): 84 to 124 s each on one H100.", "r²SCAN relaxation of one of the parted halves, in our DFT code, 3 runs (60 to 123 atoms): 10 to 37 s each on one H100.", "r²SCAN single point, in our DFT code (60 atoms): 1,064 s on 16 vCPUs (AMD EPYC).", "PBEsol single point, in our DFT code (60 atoms): 447 s on 16 vCPUs (AMD EPYC).", "RPBE single point, in our DFT code (60 atoms): 630 s on 16 vCPUs (AMD EPYC).", "r²SCAN transmission in our DFT code (283 atoms): 221 s on one H100.", "PBEsol transmission in our DFT code (283 atoms): 193 s on one H100.", "LAK transmission in our DFT code (283 atoms): 238 s on one H100."]}